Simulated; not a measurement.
{"formula": "Co2Ni5Pt", "space_group": "Pbam", "property": "relaxed structure and formation energy", "method": {"name": "r²SCAN", "program": "dft", "known_error": "On magnetic metals in our tests, it missed measured formation enthalpies by 0.08 eV per atom and volumes by 2% on average. Its competing phases and elements may have used any of our builds. Put on one zero, their energies agreed within 0.13 meV per atom in nine of ten, but about one magnetic run in fifty ended in another state."}, "notes": ["A learned potential took the relaxation's first steps, and DFT finished it. No distortion of lower symmetry was looked for, except any that an order of spins or orbitals brings, so the crystal may be unstable against one.", "The values with spin–orbit coupling rest on a further run, with no atom moved and the spins started along c. All the others leave it out.", "The hull is built from a list of measured and predicted phases of these elements, in the same method. Most of those were relaxed by a learned potential and then loosely by DFT, which in a few left the potential's cell as it was.", "In our tests the cohesive energies of 22 transition metals missed by 0.4 eV per atom on average, and a compound carries its elements' errors in proportion.", "The states at the Fermi level are averaged over about 0.1 eV.", "A label such as Ni1 counts that element's sites, in the structure's order.", "The formation energy is relative to ferromagnetic fcc Co (lower in r²SCAN than its usual form), ferromagnetic fcc Ni and fcc Pt.", "Our list of phases has no other structure of this formula, so none was compared.", "r²SCAN puts the magnetic metals Cr, Fe and Co too low in energy beside many of their compounds, so one that has been made can seem unstable, most of all where that element is among its competing phases. In our tests, the formation energies of CoSb, Co₂P, Zr₂Co, HfCo₂, FeGe, FeSi and Cr₃Si lay about 0.1 to 0.2 eV per atom above measured ones, but those of Pt's alloys with Cr or Fe (CrPt₃, FePt, FePt₃ and Fe₃Pt) lay about as far below.", "r²SCAN can give a metal moments that are too large, or that the real one lacks, and can choose the wrong order."], "values": {"formation_energy_eV_per_atom": -0.027, "energy_above_hull_meV_per_atom": 31, "cohesive_energy_eV_per_atom": 4.83, "band_gap_eV": 0.0, "states_at_fermi_level_per_eV_per_atom": 1.0, "unenhanced_sommerfeld_coefficient_mJ_per_K2_per_mol_of_atoms": 2.35, "density_g_per_cm3": 11.12, "volume_Å3_per_atom": 11.32, "magnetic_order": "ferromagnetic", "kind_of_order_is_decided_in_this_method": true, "net_moment_μB_per_formula_unit": 7.97, "formation_energy_with_spin_orbit_eV_per_atom": -0.027, "band_gap_with_spin_orbit_eV": 0.0, "states_at_fermi_level_with_spin_orbit_per_eV_per_atom": 0.99, "dimensions_of_bonding": 3, "is_polar": false, "nearest_neighbours_Å": {"Co–Ni": 2.44, "Ni–Ni": 2.47, "Ni–Pt": 2.53}, "neighbours": {"Co": "10 Ni at 2.44 to 2.61 Å and 2 Pt at 2.56 Å [cuboctahedron]", "Ni1": "6 Ni (2 at 2.50 and 4 at 2.51 Å), 4 Co at 2.53 Å and 2 Pt at 2.53 Å [cuboctahedron]", "Ni2": "4 Co (1 at 2.44, 1 at 2.45 and 2 at 2.61 Å), 6 Ni (2 at 2.47, 2 at 2.51 and 2 at 2.53 Å) and 2 Pt at 2.56 Å [cuboctahedron]", "Ni3": "4 Co (2 at 2.46 and 2 at 2.53 Å), 7 Ni (2 at 2.47, 1 at 2.50 and 4 at 2.53 Å) and 1 Pt at 2.55 Å [cuboctahedron]", "Pt": "8 Ni (2 at 2.53, 2 at 2.55 and 4 at 2.56 Å) and 4 Co at 2.56 Å [cuboctahedron]"}, "shortest_distances_of_other_pairs_Å": {"Co–Co": 3.51, "Pt–Pt": 3.55}, "lowest_mixture_of_other_formulas": [{"formula": "CoNi8", "space_group": "I4/mmm", "share_of_atoms": 0.5, "formation_energy_eV_per_atom": -0.007, "structure_is_from": "Alexandria"}, {"formula": "Co2NiPt", "space_group": "Cmcm", "share_of_atoms": 0.389, "formation_energy_eV_per_atom": -0.117, "structure_is_from": "our own calculations"}, {"formula": "Ni3Pt", "space_group": "Pm-3m", "share_of_atoms": 0.111, "formation_energy_eV_per_atom": -0.09, "structure_is_from": "the Materials Project"}], "energy_above_that_mixture_meV_per_atom": 31}, "structure": {"cell": {"a": 5.056, "b": 10.095, "c": 3.549}, "sites": [["Co", "4g", 0.2441, 0.1297, 0], ["Ni", "2b", 0, 0, 0.5], ["Ni", "4g", 0.2406, 0.8714, 0], ["Ni", "4h", 0.0043, 0.2472, 0.5], ["Pt", "2d", 0, 0.5, 0.5]], "relaxed_in": "r²SCAN", "before_relaxation": {"source": "a calculated one from the Alexandria database", "space_group": "Pbam", "cell": {"a": 5.097, "b": 10.18, "c": 3.578}, "sites": [["Co", "4g", 0.2422, 0.1294, 0], ["Ni", "2b", 0, 0, 0.5], ["Ni", "4g", 0.2422, 0.8712, 0], ["Ni", "4h", 0.0011, 0.2478, 0.5], ["Pt", "2d", 0, 0.5, 0.5]]}}, "run_times": {"relaxation_and_ground_state": ["The learned potential PET-OMat, first guess at the structure, which DFT may not use (16 atoms): 9 s on 4 vCPUs (AMD EPYC).", "r²SCAN single point, 2 runs (16 atoms): 18 s (240 k-points, light settings) and 22 s (60 k-points, spin-polarised) on 4 vCPUs (Intel Xeon).", "r²SCAN single point, 34 runs (spin-polarised): from 16 s (16 atoms, 240 k-points, light settings) to 2.1 min (32 atoms, 120 k-points, light settings) on 16 vCPUs, summing to 29 min.", "r²SCAN relaxation, 3 runs (16 atoms, 216 k-points, spin-polarised): from 46 s (8 steps) to 97 s (4 steps) on 16 vCPUs, summing to 3.8 min.", "r²SCAN single point, with its SCF unconverged, 2 runs (16 atoms, 240 k-points, spin-polarised, light settings): 2.7 to 4.0 min each on 16 vCPUs (Intel Xeon).", "r²SCAN single point, 2 runs (16 atoms, 240 k-points, spin-polarised, light settings): 4.3 to 4.7 min each on 32 vCPUs (Intel Xeon).", "r²SCAN single point, 9 runs (spin-polarised, light settings): from 57 s (16 atoms, 240 k-points) to 6.3 min (32 atoms, 120 k-points) on 16 vCPUs, summing to 34 min.", "r²SCAN single point with band energies (16 atoms, 512 k-points, bands at 224 k-points, spin-polarised): 59 s on 16 vCPUs (AMD EPYC).", "r²SCAN single point with density of states (16 atoms, 96 k-points, 768-point k-mesh for the density of states, spin-polarised): 28 s on 16 vCPUs (AMD EPYC).", "r²SCAN+SOC single point with density of states (16 atoms, 96 k-points, 768-point k-mesh for the density of states): 4.7 min on 16 vCPUs (Intel Xeon).", "Together these used 26 vCPU-hours."]}}